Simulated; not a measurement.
{"formula": "BaBi2O4", "space_group": "C2/m", "property": "vacancy", "of": {"defect": "Ba vacancy", "charge": 0}, "method": {"name": "r²SCAN+rVV10 supercell, relaxed in a fixed cell", "program": "dft", "known_error": "In 25 pure metals the vacancy's energy was 0.3 eV from the measured one on average and up to 1.1 eV off, and five vacancies other than O's in compounds with a gap were 0.2 to 1.1 eV too low; no alloy or metallic compound was checked, and of magnetic compounds only two oxides, whose O vacancies were 0.3 and 0.9 eV too high."}, "notes": ["Only the neutral defect was calculated, though in a crystal with a gap a charged one may cost less.", "The values leave out spin–orbit coupling.", "The remaining notes are on the crystal's structure and ground state.", "Without spin–orbit coupling, a wide gap in r²SCAN+rVV10 of an oxide of Bi is typically within about 10% of the measured edge of absorption.", "With spin–orbit coupling a gap in r²SCAN+rVV10 is usually too narrow, so it needn't be nearer the real one than the gap without."], "caution": "The crystal's structure or ground state is in some doubt; see the notes after the results.", "values": {"formation_energy_with_its_atom_put_in_its_element_eV": null, "element_as": null, "change_of_net_moment_muB": null}, "structure": {"cell": {"a": 19.614, "b": 4.425, "c": 6.076, "beta": 91.65}, "sites": [["Ba", "4i", 0.232, 0, 0.2672], ["Bi", "4i", 0.0993, 0, 0.8142], ["Bi", "4i", 0.4296, 0, 0.736], ["O", "4i", 0.0843, 0, 0.165], ["O", "4i", 0.2022, 0, 0.8403], ["O", "4i", 0.3367, 0, 0.5785], ["O", "4i", 0.4033, 0, 0.0739]], "relaxed_in": "r²SCAN+rVV10", "starting_structure": "a calculated one, made by putting other elements into a structure from the Materials Project or the Crystallography Open Database and relaxing it with the learned potential PET-OMat"}, "ground_state": {"method": "r²SCAN+rVV10", "program": "dft", "energy_above_hull_meV_per_atom": 0, "magnetic_order": "none"}, "notes_on_the_results": {"notes": ["Its energy isn't settled. Of the 58 atoms over 5.0 Å away, it moves 1 by more than the 0.5 Å that is allowed. The largest such move is O's 0.54 Å, so the supercell may be too small for it, or the crystal unstable. In a supercell of 84 atoms that repeats every 12.2 Å, the calculation gave 9.46 eV for the vacancy, against bcc Ba (space group Im-3m). A lone vacancy's energy in this crystal may be very different, so nothing here counts as a value. A learned potential (PET-OMat) gave DFT its first guess. Four further starting structures for DFT had a new bond between two of the vacancy's anions. One of those gave the lowest form.", "The remaining notes are on the crystal's structure and ground state.", "The crystal's relaxation moved far from the starting structure."]}, "run_times": {"this_property": ["The learned potential PET-OMat, relaxations of a supercell with a vacancy (83 atoms, 1 defect position): 81 s on 16 vCPUs (Intel Xeon).", "r²SCAN+rVV10 relaxation in a fixed cell, 9 runs (6 k-points): from 63 s (83 atoms, 8 steps) to 3.9 min (83 atoms, spin-polarised, 13 steps) on 16 vCPUs (AMD EPYC), summing to 15 min.", "r²SCAN+rVV10 single point, 18 runs (83 atoms): from 47 s (12 k-points) to 77 s (6 k-points, spin-polarised) on 16 vCPUs (AMD EPYC), summing to 17 min.", "r²SCAN+rVV10 single point, 2 runs (14 atoms): 9 s (72 k-points) and 15 s (36 k-points) on 4 vCPUs (AMD EPYC).", "Together these used 9.0 vCPU-hours.", "Its runs, timed or not, include those on the perfect crystal, but not any shared ones behind its element's energy."]}}